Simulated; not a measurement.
{"formula": "Mg15Al", "space_group": "P-6m2", "property": "Bader charges", "method": {"name": "r²SCAN, with Bader's analysis of the density", "program": "our DFT code", "known_error": "In our tests on over 100 crystals, our DFT code's and VASP's mean charges of an element differed by 0.01 e in the median, and by about 0.3 e at most, in perchlorates, where our DFT code's match a calculation with all the electrons."}, "notes": ["A Bader charge is not an oxidation state: in a salt it's usually smaller, and in an alloy it also counts how the atoms share the space.", "Our own script averages the atoms' charges, and gives any maximum of the density on a bond between two like atoms of a non-metal or metalloid to those atoms.", "Electrons between the atoms, as in an electride, count as an atom's unless the density has a maximum there."], "caution": "Some of these results are doubtful; see the notes after them.", "structure": {"cell": {"a": 6.318, "c": 10.221}, "sites": [["Mg", "1a", 0, 0, 0], ["Mg", "2h", "1/3", "2/3", 0.2485], ["Mg", "3j", 0.501, 0.499, 0], ["Mg", "3k", 0.4986, 0.5014, 0.5], ["Mg", "6n", 0.8346, 0.1654, 0.2546], ["Al", "1b", 0, 0, 0.5]], "relaxed_in": "r²SCAN", "starting_structure": "a calculated one from the Materials Project"}, "values": {"mean_charges_e": {"Mg": null, "Al": -3.9}, "mean_basin_volumes_Å3": {"Mg": 14.7, "Al": 59.1}, "electrons_outside_the_atoms_per_formula_unit": null}, "ground_state": {"method": "r²SCAN", "program": "our DFT code", "energy_above_hull_meV_per_atom": 11, "magnetic_order": "none"}, "notes_on_the_results": {"notes": ["The density has maxima away from the nuclei, whose 7.46 electrons per formula unit belong to no atom.", "Some are so faint that a small change of the density could remove them. Mg has +0.76 e with them and about +0.31 without, so its charge is not settled.", "The basins leave out 21% of the cell, where the density is under 0.001 electrons per bohr³ or belongs to no atom."]}, "run_times": {"this_property": ["Our DFT code, r²SCAN single point with Bader charges (16 atoms, 847 k-points): 21 s on 16 vCPUs (AMD EPYC)."]}}